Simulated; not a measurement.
{"formula": "V6O13", "space_group": "C2/m", "property": "relaxed structure and ground state", "method": {"name": "PBE", "program": "dft", "in_general": "The crystal is relaxed with density functional theory in a plane-wave PAW code, using PBE, a GGA functional, with spin. DFT starts from a learned potential's guess (PET-MAD or PET-OMat) where that lies near the starting structure, and from the starting structure too where the guess goes far. A few collinear magnetic orders are tried wherever a moment survives, and the relaxation keeps the starting symmetry unless such an order lowers it. All this is at 0 K, for perfectly ordered crystals, without zero-point energy, spin–orbit coupling, a Hubbard U or long-range dispersion forces.", "caveats": ["The ground state's runs didn't search the filling of the open d or f shell, so a state of lower energy, perhaps with a gap, may have been missed."]}, "caution": "Some of these results are doubtful; see the notes after them.", "structure": {"cell": {"a": 11.926, "b": 3.683, "c": 10.25, "beta": 100.71}, "sites": [["V", "4i", 0.0886, 0, 0.6393], ["V", "4i", 0.1467, 0, -0.0027], ["V", "4i", 0.2088, 0, 0.3604], ["O", "2a", 0, 0, 0], ["O", "4i", 0.0635, 0, 0.4064], ["O", "4i", 0.1131, 0, 0.8046], ["O", "4i", 0.1757, 0, 0.1975], ["O", "4i", 0.2535, 0, 0.5969], ["O", "4i", 0.3203, 0, 0.9991], ["O", "4i", 0.3786, 0, 0.3841]], "relaxed_in": "PBE", "starting_structure": "a measured one from the Crystallography Open Database", "before_relaxation": {"space_group": "C2/m", "cell": {"a": 11.922, "b": 3.68, "c": 10.138, "beta": 100.87}, "sites": [["V", "4i", 0.0874, 0, 0.6369], ["V", "4i", 0.1482, 0, 0.0004], ["V", "4i", 0.2132, 0, 0.3651], ["O", "2a", 0, 0, 0], ["O", "4i", 0.0626, 0, 0.4086], ["O", "4i", 0.114, 0, 0.8031], ["O", "4i", 0.1782, 0, 0.2006], ["O", "4i", 0.251, 0, 0.5923], ["O", "4i", 0.3212, 0, 0.9948], ["O", "4i", 0.3819, 0, 0.3878]]}}, "values": {"volume_Å3_per_atom": 11.64, "density_g_per_cm3": 3.86, "formation_energy_eV_per_atom": -2.351, "band_gap_eV": 0.0, "magnetic_order": "ferromagnetic", "net_spin_moment_μB_per_formula_unit": 4.0, "largest_atomic_spin_moment_μB": 0.74}, "measured": ["Measured at an unlisted temperature: a = 11.922 Å, b = 3.680 Å, c = 10.138 Å and β = 100.87° (Dernier, Materials Research Bulletin 9, 955, 1974; COD 1542187). The relaxed volume is 1.3% larger. In the measured cell, the relaxed fractional coordinates put every atom within 0.07 Å of its measured place."], "notes_on_the_results": {"notes": ["Relaxed V₆O₁₃: space group C2/m, 19 atoms in the primitive cell, 11.64 Å³ per atom, 3.86 g/cm³", "Neighbours: V1 has 6 O (5 at 1.66 to 2.09 and 1 at 2.35 Å) [VO₆ octahedron, uneven bonds, angles 75 to 104°]. V2 has 6 O at 1.76 to 2.07 Å [VO₆ octahedron, uneven bonds, angles 78 to 102°]. V3 has 6 O (1 at 1.64, 4 at 1.88 to 1.99 and 1 at 2.38 Å) [VO₆ octahedron, uneven bonds, angles 77 to 103°]. O1 has 2 V at 1.76 Å (180° apart). O2 has 3 V (1 at 1.79, 1 at 1.88 and 1 at 2.35 Å, the nearest two 151° apart). O3 and O4 have 2 V (1 at 1.64 to 1.66 and 1 at 1.94 to 2.02 Å) (176 to 178° apart). O5 has 4 V (2 at 1.93, 1 at 2.09 and 1 at 2.38 Å). O6 and O7 have 3 V at 1.88 to 2.07 Å. The shortest V–V distance is 3.04 Å.", "Formation energy: −2.351 eV per atom, from bcc V (space group Im-3m) and O₂ molecules.", "Magnetism: undecided, since the lowest states are too close to rank with confidence. One has opposed spins and no net moment, and the results here are for another, which is ferromagnetic, with a net moment of 4.00 μB per formula unit (μ₀M = 0.211 T). The pairs that O bridges at over 140° are V–O–V at 3.51 to 3.68 Å (146 to 180°). The moments within atomic spheres, whose radii are about 0.4 of each atom's shortest bond and so grow with it, are V1 0.37, V2 0.74, V3 0.45, O1 −0.11, O2 −0.06, O3 −0.05, O4 −0.05, O6 −0.05 μB.", "This is the lowest state found from 43 collinear starts. On the structure relaxed from parallel spins, rougher runs with fewer k-points give the states these energies in meV per V, by the share of pairs that are opposed: parallel, 0; none of V1–V3 at 3.04 Å, all of V1–V1 at 3.22 Å, none of V1–V2 at 3.60 Å and none of V2–V3 at 3.66 Å, +0.8; none of V1–V3 at 3.04 Å, all of V1–V1 at 3.22 Å, half of V1–V2 at 3.60 Å and half of V2–V3 at 3.66 Å, +3.0. With the full k-points, and relaxed only where that promised a gain, the best other state lies 0.8 meV per V higher. The list leaves out further states, from +3.4 up.", "Band gap (PBE): none, so it is a metal. The density of states at the Fermi level, averaged over about 0.1 eV, is 0.37 per eV per atom. Its spin polarisation is 94%, in favour of the majority spin. It is on the verge of being a half-metal, and isn't counted as one: the minority spin has a gap of 2.03 eV, with the Fermi level within 0.05 eV of its upper edge."]}, "run_times": {"this_calculation": ["PBE single point, 7 runs (19 atoms): from 9 s (96 k-points, light settings) to 37 s (96 k-points, spin-polarised, light settings) on 4 vCPUs (AMD EPYC), summing to 2.3 min.", "PBE single point, 27 runs (spin-polarised): from 6 s (38 atoms, 48 k-points, light settings) to 2.1 min (76 atoms, 160 k-points) on 16 vCPUs, summing to 9.4 min.", "PBE relaxation, 2 runs (19 atoms, spin-polarised): 22 s (180 k-points, 7 steps) and 24 s (200 k-points, 6 steps) on 16 vCPUs (AMD EPYC).", "PBE single point, 11 runs (19 atoms, 96 k-points, spin-polarised, light settings): 29 s to 3.8 min each on 4 vCPUs (AMD EPYC), summing to 15 min.", "PBE single point, 8 runs (spin-polarised, light settings): from 17 s (38 atoms, 48 k-points) to 2.1 min (76 atoms, 24 k-points) on 16 vCPUs, summing to 8.5 min.", "PBE relaxation (76 atoms, 54 k-points, spin-polarised, 16 steps): 50 min on 16 vCPUs (AMD EPYC).", "PBE single point with band energies, 2 runs (19 atoms, 640 k-points, spin-polarised): 37 s (bands at 41 k-points) and 59 s (bands at 283 k-points) on 16 vCPUs (Intel Xeon).", "Together these used 20 vCPU-hours."]}}